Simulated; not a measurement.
{"subject": "a clean grain boundary", "material": "Zr (hcp)", "boundary": "(31-43) twin boundary", "method": "Plane-wave PAW DFT in our DFT code, at 0 K, without vibrations or spin–orbit coupling. The cell is a periodic bicrystal of 72 atoms, with two equivalent boundaries about 13 Å apart. r²SCAN relaxed its atoms (to 0.01 eV/Å, from a shaken start in place of the program's test for saddles) and its third vector, with the other two held at r²SCAN's bulk lattice. The boundary's energy is the bicrystal's excess over the perfect crystal, on the same k-points in the plane. The work of separation is the energy to part one boundary into two faces in the same repeat, so it has no plastic work and no larger reconstruction. The faces are as the cut leaves them, and may keep part of the boundary. r²SCAN relaxed the faces on a coarser mesh, and their energy is on the bicrystal's. The values in PBEsol and RPBE are single points on r²SCAN's structures, scaled evenly to each method's own bulk volume. The bicrystal's mesh has 50 k-points, a Gaussian smearing of 0.15 eV is extrapolated to none, and the smooth cutoff's middle is 450 eV in r²SCAN, 450 eV in PBEsol and 450 eV in RPBE. The search for lower electronic states was on for these energies.", "search": "Potentials only proposed the structures. 1,464 trials, many with annealing, varied the grains' slide and the boundary's number of atoms, in repeats of up to 2 coincidence cells. Most ran on the learned potential NEP89, and the learned potential PET-MAD ranked the best. The first two searches, which were independent, ended on the same energy. r²SCAN relaxed 3 candidates, and this is the lowest that ended soundly, or the simplest within 0.003 J/m² plus 0.7% of it. The cut is the weakest that the potential found among 63 flat and wavy ones, with the two weakest compared in r²SCAN.", "lab_check": "This sort missed its lab check, of clean boundaries in metals. The median of three of our higher-energy boundaries stood for a polycrystal. The energies were measured hot, and ours are at 0 K. Works of separation are unchecked.", "our_tests": "These are of samples from all our crystals. Of 62 boundaries searched again, about three times as long and from other seeds, 4 fell by 3 to 5% in energy and no other by over 1%. In 30, grains 1.7 times as thick changed the energy by 1.3% on average (at most 6.5%), and the excess volume by 0.03 Å (10% of its mean). Relaxing 13 again, with no symmetry and the program's own tolerances and test for saddles, left 12 within 0.5%, while one grain of the other transformed. On six, VASP's r²SCAN was within 3% of our DFT code's in the work of separation, and in the energy within 4%, or 0.003 J/m² for a twin of 0.02.", "doubts": ["In our r²SCAN single points the ω phase lies about 15 meV an atom below hcp, so an ω-like core would be favoured.", "Some of these results are doubtful; see the notes after them."], "geometry": {"relation": "The upper grain is the lower one turned by 180° about the boundary's normal.", "disorientation_deg": 56, "lower_grain's_directions": {"x": "[2-1-1-3]"}, "r²SCAN_lattice_constants_A": [3.245, 3.245, 5.154], "in_series": ["twins by 180° about the boundary's normal"]}, "boundary_energy_J_m2": {"r²SCAN": 0.618, "PBEsol": 0.579, "RPBE": 0.605}, "work_of_separation_J_m2": {"r²SCAN": 3.02, "PBEsol": 3.18, "RPBE": 2.58}, "agreement": "The methods agree on the sign of the boundary's energy, and span 6% of r²SCAN's value. The methods agree on the sign of the work of separation, and span 20% of r²SCAN's value.", "r²SCAN_plain_faces": {"about": "r²SCAN relaxed the perfect crystal's slab, 14 Å thick or more and in its smallest repeat, at the flat cut on this plane that the potential found weakest. Where the grains' planes differ, it's the mean of their two slabs. The work to those faces is the work of that cleaving less the boundary's energy.", "work_of_cleaving_the_perfect_crystal_J_m2": 3.62, "work_of_separation_to_those_faces_J_m2": 3.01}, "r²SCAN_form": {"about": "A bond joins atoms within 3.9 Å. An atom is disturbed if its nearest shells, of twelve or more atoms, lie, as a root mean square, over a tenth of the shortest bond from their places in either grain. A hole's radius is the distance from its middle to the nearest nucleus. Counts are for one boundary.", "excess_volume_A3_per_A2": 0.07, "repeat_in_coincidence_cells": 1, "repeat's_area_A2": 66.2, "the_boundary's_plane_is": "a glide plane", "disturbed_atoms_per_nm2": 30.2, "net_bonds_missing_per_nm2": -1.5, "bonds_cut_in_separation_per_nm2": 45.3, "shortest_distances_A": {"bicrystal": {"Zr–Zr": 2.84}, "bulk": {"Zr–Zr": 3.19}}, "roomiest_hole's_radius_A": {"bicrystal": 2.25, "bulk": 2.27}}, "r²SCAN_sites": {"about": "The 12 most disturbed of the boundary's unlike sites, and then the bulk's.", "columns": ["element", "height_over_the_boundary_A", "in_each_repeat", "bonds", "shortest_bond_A", "mean_bond_A", "voronoi_volume_A3"], "rows": [["Zr", 0.78, 2, 11, 2.86, 3.19, 22.5], ["Zr", 0.58, 2, 12, 2.84, 3.22, 22.3], ["Zr", 0.75, 2, 14, 3.06, 3.35, 24.5], ["Zr", 0.72, 2, 13, 3.04, 3.38, 26.2], ["Zr", 2.04, 2, 11, 2.84, 3.19, 23.0], ["Zr", 1.85, 2, 12, 2.86, 3.25, 23.5], ["Zr", 2.25, 2, 13, 2.92, 3.32, 24.0], ["Zr", 2.69, 2, 12, 2.99, 3.23, 23.2], ["Zr", 3.26, 2, 12, 3.03, 3.21, 23.1], ["Zr", 4.18, 2, 11, 2.91, 3.17, 23.2], ["Zr", 3.17, 2, 12, 3.1, 3.25, 24.2], ["Zr", 3.76, 2, 12, 3.12, 3.28, 24.8], ["Zr", "bulk", null, 12, 3.19, 3.22, 23.5]]}, "r²SCAN_other_forms": [{"repeat_in_coincidence_cells": 1, "boundary_energy_J_m2": 0.62, "excess_volume_A3_per_A2": 0.1}, {"repeat_in_coincidence_cells": 1, "boundary_energy_J_m2": 0.633, "excess_volume_A3_per_A2": 0.15}], "r²SCAN_structure": {"about": "The relaxed bicrystal, in Cartesian Å. One boundary lies at z = 12.85, and the other at about 0.", "cell": [[6.091, 0.0, 0.0], [1.768, 10.873, 0.0], [0.0, 0.0, 25.701]], "atoms": ["Zr 2.41 4.89 0.58", "Zr 1.59 7.93 0.72", "Zr 5.49 5.43 0.75", "Zr 0.47 2.49 0.78", "Zr 4.71 9.01 1.85", "Zr 5.54 0.01 2.04", "Zr 2.52 1.00 2.25", "Zr 4.20 3.44 2.69", "Zr 3.56 6.44 3.17", "Zr 1.19 4.23 3.26", "Zr 6.61 7.23 3.76", "Zr 2.68 9.55 4.18", "Zr 6.15 1.68 4.57", "Zr 5.70 10.30 4.64", "Zr 3.06 2.38 5.40", "Zr 5.19 4.76 5.47", "Zr 2.18 5.54 5.92", "Zr 4.41 7.80 6.03", "Zr 7.38 8.51 6.82", "Zr 3.52 10.77 6.93", "Zr 4.83 0.67 7.38", "Zr 0.87 3.06 7.45", "Zr 6.08 6.01 8.21", "Zr 3.87 3.75 8.28", "Zr 3.02 6.75 8.67", "Zr 5.18 9.08 9.09", "Zr 2.74 1.21 9.59", "Zr 2.14 9.86 9.68", "Zr 5.82 2.00 10.16", "Zr 1.41 4.43 10.60", "Zr 4.48 5.43 10.81", "Zr 7.08 7.30 11.00", "Zr 3.46 2.95 12.07", "Zr 4.53 0.00 12.10", "Zr 4.11 8.38 12.13", "Zr 1.52 0.54 12.27", "Zr 5.45 5.98 13.43", "Zr 6.27 2.95 13.57", "Zr 2.37 5.44 13.60", "Zr 7.39 8.38 13.63", "Zr 3.15 1.86 14.70", "Zr 2.31 10.86 14.89", "Zr 5.34 9.87 15.10", "Zr 3.66 7.43 15.54", "Zr 4.30 4.43 16.02", "Zr 6.67 6.65 16.11", "Zr 1.25 3.64 16.61", "Zr 5.18 1.32 17.03", "Zr 1.71 9.19 17.42", "Zr 2.15 0.58 17.49", "Zr 4.80 8.49 18.25", "Zr 2.67 6.11 18.32", "Zr 5.68 5.34 18.77", "Zr 3.45 3.07 18.88", "Zr 0.48 2.37 19.67", "Zr 4.34 0.10 19.78", "Zr 3.03 10.20 20.23", "Zr 6.99 7.82 20.30", "Zr 1.78 4.86 21.06", "Zr 3.99 7.12 21.13", "Zr 4.84 4.12 21.52", "Zr 2.68 1.79 21.94", "Zr 5.12 9.66 22.44", "Zr 5.72 1.01 22.53", "Zr 2.04 8.88 23.01", "Zr 6.45 6.44 23.45", "Zr 3.38 5.44 23.66", "Zr 0.78 3.58 23.85", "Zr 4.40 7.93 24.92", "Zr 3.33 10.87 24.95", "Zr 3.75 2.49 24.98", "Zr 6.34 10.33 25.13"]}, "notes_on_the_results": {"doubts": ["With all its atoms free, the cleaved cell's thin grains or its second boundary changed, and r²SCAN's work of separation was 2.37 J/m². So the half of it around that boundary was held, which can leave the work a few per cent high.", "On the final mesh the cleaved cell has a force of 0.4 eV/Å left, counting its held atoms.", "The grains are distorted even in their middles (an atom's neighbours lie up to 0.21 Å from their places), so the two boundaries interact. ", "Its other forms may differ from it only in their grains' thickness.", "56% of the cell's atoms fit neither grain, so this is a wide layer, perhaps of another phase, whose energy needn't be a sharp boundary's and may depend on the cell.", "In r²SCAN and RPBE the cleaved cell is spin-polarised."]}, "run_times": ["search for the boundary's low forms, on the learned potential NEP89 (in LAMMPS) and the learned potential PET-MAD, 2 runs: 302 to 352 s each on 16 vCPUs (AMD EPYC, Intel Xeon).", "r²SCAN relaxation of the bulk, in our DFT code (2 atoms): 30 s on 16 vCPUs (AMD EPYC).", "r²SCAN relaxation of one form of the boundary, with single points of it and of the perfect crystal, in our DFT code, 3 runs (72 atoms): 446 to 822 s each on 16 vCPUs (AMD EPYC 9755, Intel Xeon, Intel Xeon 6975P-C).", "r²SCAN single points of the bicrystal and the perfect crystal, in our DFT code (72 atoms): 474 s on 16 vCPUs (AMD EPYC 9R45).", "search for the weakest cut, on the learned potential PET-MAD, 2 runs (72 atoms): 56 to 68 s each on 16 vCPUs (AMD EPYC, Intel Xeon).", "r²SCAN relaxation and single point of the cleaved cell, in our DFT code, 2 runs (72 atoms): 3,810 to 5,748 s each on 16 vCPUs (AMD EPYC, Intel Xeon).", "r²SCAN relaxation and single point of the cleaved cell, in our DFT code, 3 runs (40 to 72 atoms): 190 to 268 s each on one H100.", "PBEsol relaxation of the bulk, in our DFT code (2 atoms): 18 s on 16 vCPUs (AMD EPYC).", "PBEsol single points of the bicrystal and the perfect crystal, in our DFT code (72 atoms): 24 s on one H100.", "PBEsol single point of the cleaved cell, in our DFT code (72 atoms): 25 s on one H100.", "RPBE relaxation of the bulk, in our DFT code (2 atoms): 19 s on 16 vCPUs (AMD EPYC).", "RPBE single points of the bicrystal and the perfect crystal, in our DFT code (72 atoms): 44 s on one H100.", "RPBE single point of the cleaved cell, in our DFT code (72 atoms): 73 s on one H100.", "r²SCAN single points of the bicrystal and the perfect crystal, in our DFT code, 2 runs (72 atoms): 34 to 53 s each on one H100.", "search for the perfect crystal's weakest flat cut, on the learned potential PET-MAD (40 atoms): 24 s on 8 vCPUs (Intel Xeon)."]}